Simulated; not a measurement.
{"formula": "NiI2", "space_group": "R-3m", "property": "dielectric response", "method": {"name": "r²SCAN+U+rVV10 (U = 2.4 eV on Ni) finite displacements for the vibrations and the Born charges, by forces and Berry phases, and HSE06 perturbation theory for the electronic permittivity, at 0 K, in its magnetic order", "program": "dft", "known_error": "In our tests of this method on magnetic insulators in which HSE06 gave a value, most of them with a U, the electronic permittivity was typically 5% from the measured one (12 crystals, whose mean errors reached 10%), and the static one typically 7% (15, many measured at room temperature, whose mean errors reached 21%), but no tested crystal was made of layers or chains."}, "notes": ["The indices and the reflectance, at normal incidence, hold well below the gap and above the vibrations, and the polarisability is by Clausius and Mossotti's relation. A single permittivity is a mean over directions, and the single index and the reflectance follow from the mean electronic permittivity. The principal indices are listed lowest first, and the birefringence is their spread.", "Tensors have x along a and y in the plane of a and b, and a Born tensor is that of the atom at its site's listed position, with a row for each direction of the field.", "The listed frequencies are harmonic, at Γ and transverse, with each degenerate set given once. Stability away from Γ wasn't calculated.", "The values leave out spin–orbit coupling.", "The remaining notes are on the crystal's structure and ground state.", "In our tests on five chlorides and bromides, the gap in r²SCAN with a U was up to 1.5 eV too narrow.", "With spin–orbit coupling a gap in r²SCAN+U+rVV10 is usually too narrow, so it needn't be nearer the real one than the gap without.", "r²SCAN+U+rVV10 can choose the wrong magnetic order, or give one to a crystal that really has none."], "caution": "Some of these results are doubtful; see the notes after them.", "values": {"static_permittivity": 7.2, "electronic_permittivity": 5.53, "ionic_permittivity": 1.67, "refractive_index": 2.35, "principal_refractive_indices": [2.128, 2.455, 2.455], "birefringence": 0.326, "reflectance_below_the_gap": 0.163, "electronic_polarisability_Å3_per_formula_unit": 12.9, "static_permittivity_tensor": [[8.38, 0, 0], [0, 8.38, 0], [0, 0, 4.82]], "electronic_permittivity_tensor": [[6.03, 0, 0], [0, 6.03, 0], [0, 0, 4.53]], "born_charges_e": [{"site": "Ni", "mean": 1.72, "tensor": [[2.12, 0, 0], [0, 2.12, 0], [0, 0, 0.92]]}, {"site": "I", "mean": -0.86, "tensor": [[-1.06, 0, 0], [0, -1.06, 0], [0, 0, -0.46]]}], "infrared_active_frequencies_cm-1": [148, 183], "permittivity_that_each_adds": [1.57, 0.1], "other_optical_frequencies_cm-1": [75, 128], "highest_polar_longitudinal_frequency_cm-1": 189}, "measured": ["Measured: static permittivity 6.2 (along c, infrared reflectivity)."], "structure": {"cell": {"a": 3.948, "c": 19.913}, "sites": [["Ni", "3a", 0, 0, 0], ["I", "6c", 0, 0, 0.2555]], "relaxed_in": "r²SCAN+U+rVV10 (U = 2.4 eV on Ni)", "starting_structure": "a calculated one from the Materials Project"}, "ground_state": {"method": "r²SCAN+U+rVV10", "program": "dft", "energy_above_hull_meV_per_atom": 0, "magnetic_order": "antiferromagnetic"}, "notes_on_the_results": {"notes": ["Those differ slightly, which adds to the error of any difference between the runs, and can by itself fail a check.", "Perturbation theory here doesn't take r²SCAN with spin, so the electronic permittivity is HSE06's, on the same structure. The field's first k-mesh was too coarse, so HSE06's response is from a finer one.", "Of the 1.67 that the ions add to the mean permittivity, 1.57 comes from the vibration at 148 cm⁻¹ (kinetic energy 81% Ni and 19% I). The polar vibrations' mean frequency, weighted by what each adds and taken over inverse squares, is 150 cm⁻¹.", "The lowest optical vibration's kinetic energy is 100% I, and the highest one's 81% Ni and 19% I.", "The structure's symmetry forbids piezoelectricity.", "For comparison, the crystal was relaxed again and calculated wholly in PBEsol, with a U of 6.2 eV on Ni, without dispersion forces. Its volume there is 0.9% smaller. Its gap on the k-mesh is then 1.28 eV. That gives a mean electronic permittivity of 6.46 and a static one of 7.86, with the lowest vibration at 68 cm⁻¹. That relaxation, and any run in PBEsol with phonons or Berry phases, count in this record's times, but not in its values."]}, "run_times": {"this_property": ["r²SCAN+U+rVV10 finite-difference Γ-point phonons with their ground state (6 atoms, 100 k-points, spin-polarised): 31 s on 16 vCPUs (AMD EPYC).", "r²SCAN+U+rVV10 single point with Berry-phase polarisation, 4 runs (6 atoms, 8×8×8 k-mesh, spin-polarised): 9 to 29 s each on 16 vCPUs (AMD EPYC), summing to 92 s.", "HSE06 single point (6 atoms, 25 k-points, spin-polarised): 11 s on 16 vCPUs (AMD EPYC).", "HSE06 DFPT permittivity and Born charges with their ground state (6 atoms, 25 k-points, spin-polarised): 13 min on 16 vCPUs (AMD EPYC).", "PBEsol+U single point, 2 runs (6 atoms, spin-polarised): 6 s (64 k-points) and 12 s (256 k-points) on 4 vCPUs (AMD EPYC).", "PBEsol+U single point with band energies, 8 runs (6 atoms, 256 k-points, spin-polarised): from 11 s (bands at 24 k-points) to 19 s (bands at 50 k-points) on 4 vCPUs (AMD EPYC), summing to 2.0 min.", "PBEsol+U DFPT permittivity and Born charges with their ground state (6 atoms, 25 k-points, spin-polarised): 1.8 min on 4 vCPUs (AMD EPYC).", "PBEsol+U DFPT permittivity and Born charges with their ground state (6 atoms, 128 k-points, further k-points of its own for the field's response, spin-polarised): 45 s on 16 vCPUs (AMD EPYC).", "HSE06 DFPT permittivity and Born charges with their ground state (6 atoms, 98 k-points, further k-points of its own for the field's response, spin-polarised): 3.5 min on 32 vCPUs (AMD EPYC).", "PBEsol+U relaxation, 2 runs (6 atoms, spin-polarised): 13 s (64 k-points, 7 steps) and 15 s (256 k-points, 3 steps) on 4 vCPUs (AMD EPYC).", "PBEsol+U DFPT Γ-point phonons, permittivity and Born charges with their ground state (6 atoms, 128 k-points, further k-points of its own for the field's response, spin-polarised): 62 s on 16 vCPUs (AMD EPYC).", "Together these used 6.8 vCPU-hours."]}}